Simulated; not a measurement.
{"formula": "Mn3PdAl4", "space_group": "Pmmm", "property": "altermagnetism and spin splitting", "method": {"name": "r²SCAN", "program": "dft", "known_error": "Its classing of a given order agreed with a second analysis for all 137 antiferromagnets in our tests, so it is as sure as the calculated order and structure."}, "notes": ["The remaining notes are on the crystal's structure and ground state.", "r²SCAN can give a metal moments that are too large, or that the real one lacks, and can choose the wrong order.", "r²SCAN's large moments on Mn made several metals' volumes over 5% too large in our tests."], "structure": {"cell": {"a": 3.421, "b": 4.029, "c": 8.098}, "sites": [["Mn", "1a", 0, 0, 0], ["Mn", "2r", 0, 0.5, 0.2443], ["Pd", "1c", 0, 0, 0.5], ["Al", "1f", 0.5, 0.5, 0], ["Al", "1h", 0.5, 0.5, 0.5], ["Al", "2s", 0.5, 0, 0.2483]], "relaxed_in": "r²SCAN", "starting_structure": "a calculated one from the Alexandria database"}, "values": {"is_altermagnet": false, "largest_spin_moment_within_a_sphere_μB": 3.15}, "ground_state": {"method": "r²SCAN", "program": "dft", "energy_above_hull_meV_per_atom": 38, "magnetic_order": "antiferromagnetic"}, "notes_on_the_results": {"notes": ["In the calculated order, spins are parallel out to 2.82 Å, and opposed in all of the Mn1–Mn1 pairs at 3.42 Å and in all of the Mn2–Mn2 pairs at 3.42 Å. An element's sites are numbered as they come in the structure. The real crystal's pattern can be another.", "It isn't an altermagnet, since a translation takes one spin's atoms to the other's, which makes the two spins' bands the same at every k-point. None of the orders that were searched is one."]}}